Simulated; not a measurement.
{"series": "Knocking Cu, kicked with one shared ligand, off bare Cu(111), along the normal, after a modification (added N)", "what_changes": "the coverage, and with it the site", "about": "These values are gathered from the members' own records, and the series may have further members that aren't given here. A pair of members is compared in the methods that have both. The methods disagree on it if two put it in opposite orders, each by more than any stated margin, and it's otherwise too close to tell if one is within that margin. Signs are counted likewise. A percentage is null where the mean size is within the margin. Agreement between methods doesn't show that they're right.", "quantities": [{"quantity": "the least kick that takes it off, in eV", "methods_and_checks": ["Molecular dynamics in r²SCAN in VASP, on few k-points, with each threshold found to within 3%. Where surfaces are compared, each has one site, chosen for its few bonds to the host, and beside a foreign atom if any is. It needn't be the easiest site. A group's atoms all get the same velocity, and the threshold for a recoil of just one of them could be quite different. A sample was searched again in other functionals. Three thresholds in r²SCAN were checked against electron-beam damage. A threshold's largest part is the energy to free an atom, which was checked by 24 elements' cohesive energies, without zero-point or spin–orbit terms. In r²SCAN those are a mean of 0.36 eV (6%) off, and the differences between elements 0.51 eV (25%), of which 94% have the right sign. The three thresholds meet the marks that were set beforehand, but those differences miss theirs, of 20%, so a comparison between elemental solids is rough."], "members": [{"member": "1 in the cell, or 1.5 per nm²: CuN from atom 56, with 11 bonds to Cu", "note": "Cu leaves.", "r²SCAN": 6.38}, {"member": "3 in the cell, or 4.6 per nm²: CuN from atom 50, with 12 bonds to Cu and N", "note": "Cu leaves.", "r²SCAN": 7.8}, {"member": "4 in the cell, or 6.1 per nm²: CuN from atom 57, with 9 bonds to Cu and N", "note": "Cu leaves.", "r²SCAN": 8.23}]}, {"quantity": "the frozen removal energy, in eV", "methods_and_checks": ["In VASP, on few k-points. The energy to take the kicked atoms far away with every atom frozen, theirs and the slab's, as single points on the r²SCAN structure. The slab and the free atoms are each neutral, and each the lowest that a few starting spins led to. The other methods start from r²SCAN's electronic states, and only rVV10 has long-range dispersion. Nothing relaxes, so it's more than a desorption energy. It can't be measured."], "members": [{"member": "1 in the cell, or 1.5 per nm²: CuN from atom 56, with 11 bonds to Cu", "r²SCAN": 5.9, "r²SCAN+rVV10": 6.26, "PBEsol": 6.48, "RPBE": 4.45}, {"member": "3 in the cell, or 4.6 per nm²: CuN from atom 50, with 12 bonds to Cu and N", "r²SCAN": 7.08, "r²SCAN+rVV10": 7.44, "PBEsol": 7.62, "RPBE": 5.4}, {"member": "4 in the cell, or 6.1 per nm²: CuN from atom 57, with 9 bonds to Cu and N", "r²SCAN": 7.35, "r²SCAN+rVV10": 7.68, "PBEsol": 7.8, "RPBE": 5.66}], "agreement": {"margin": 0.1, "all methods": {"on_each_member's_sign": {"agree": 3, "disagree": 0}, "on_each_pair's_order": {"agree": 3, "disagree": 0}}, "r²SCAN+rVV10 against r²SCAN": {"on_each_member's_sign": {"agree": 3, "disagree": 0}, "on_each_pair's_order": {"agree": 3, "disagree": 0}, "mean_difference": 0.35, "mean_absolute_difference_as_percent_of_the_mean_size": 5.2, "mean_absolute_difference_in_changes_between_members_as_percent_of_their_mean_size": 2.1}, "PBEsol against r²SCAN": {"on_each_member's_sign": {"agree": 3, "disagree": 0}, "on_each_pair's_order": {"agree": 3, "disagree": 0}, "mean_difference": 0.523, "mean_absolute_difference_as_percent_of_the_mean_size": 7.7, "mean_absolute_difference_in_changes_between_members_as_percent_of_their_mean_size": 9.0}, "RPBE against r²SCAN": {"on_each_member's_sign": {"agree": 3, "disagree": 0}, "on_each_pair's_order": {"agree": 3, "disagree": 0}, "mean_difference": -1.61, "mean_absolute_difference_as_percent_of_the_mean_size": 23.7, "mean_absolute_difference_in_changes_between_members_as_percent_of_their_mean_size": 16.6}}}]}